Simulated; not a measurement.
{"formula": "K2ReI6", "space_group": "P2_1/c", "property": "phonon spectrum", "method": {"name": "harmonic phonons by finite displacements in r²SCAN+rVV10", "program": "The DFT code for the forces and phonopy 4.13 for the interpolation, with our own scripts for the force constants and sums", "known_error": "In our tests of r²SCAN on magnetic insulators, mostly with a U, the highest optical frequency at Γ, without any longitudinal shift, was typically 1% from the measured one and at worst 35% (17 crystals), and the entropy, which lacks the spins' part, up to 22% too low (4)."}, "notes": ["The force constants are from frozen waves at 8 distinct wavevectors, on a superlattice that is at least 15 Å across.", "The LO–TO splitting is from Born charges and ε∞ found by perturbation theory with PBEsol+U, on the crystal as relaxed in PBEsol+U, with a U of 2.5 eV on Re, so the longitudinal modes and the highest frequency are less sure than the rest.", "The optical frequencies at Γ are without the shift of the longitudinal modes.", "The sums over the modes are given whether or not the crystal survives to each temperature, and leave out anharmonicity, thermal expansion and the spins' part.", "An instability between the calculated wavevectors could be missed, as could a weak one to a uniform strain.", "The Debye temperature is that of a Debye spectrum with the same mean frequency, and can lie far from the usual one, which rests on the sound waves.", "The dispersion's lines are in the reciprocal axes of the conventional cell, and run from Γ up to the wave that doubles the primitive cell. A point with * is interpolated, which is least sure for the lowest branches, and can make a real mode imaginary. At ζ = 0 the longitudinal modes have their shift for that direction.", "Wavevectors q are in the reciprocal axes of the conventional cell.", "The values leave out spin–orbit coupling.", "The remaining notes are on the crystal's structure and ground state.", "Without a U, the gap in r²SCAN+rVV10 of a compound with moments on an open d shell can be several times too narrow.", "With spin–orbit coupling a gap in r²SCAN+rVV10 is usually too narrow, so it needn't be nearer the real one than the gap without.", "The magnetic orders were compared without spin–orbit coupling, which is strong on Re, and can change which is lowest.", "r²SCAN+rVV10 can choose the wrong magnetic order, or give one to a crystal that really has none."], "caution": "The crystal's structure or ground state is in some doubt; see the notes after the results.", "structure": {"cell": {"a": 7.733, "b": 7.987, "c": 13.521, "beta": 124.38}, "sites": [["K", "4e", 0.2763, 0.0705, 0.7504], ["Re", "2a", 0, 0, 0], ["I", "4e", 0.1691, 0.5001, 0.7405], ["I", "4e", 0.2215, 0.7146, 0.0296], ["I", "4e", 0.3247, 0.1932, 0.0365]], "relaxed_in": "r²SCAN+rVV10", "starting_structure": "a measured one from the Crystallography Open Database"}, "values": {"has_imaginary_modes": false, "highest_frequency_cm-1": 174, "optical_frequencies_at_gamma_cm-1": [27, 30, 33, 35, 35, 38, 40, 41, 44, 53, 55, 58, 60, 63, 64, 65, 66, 69, 72, 75, 76, 76, 77, 81, 83, 84, 90, 91, 95, 96, 97, 98, 101, 102, 103, 114, 114, 114, 119, 120, 120, 121, 129, 147, 151, 157, 158, 159, 160, 163, 164], "highest_longitudinal_frequency_at_gamma_cm-1": 173, "frequencies_at_zone_boundary_cm-1": {"q = (1/2, 0, 0)": [13, 16, 21, 22, 29, 32, 32, 36, 38, 41, 42, 42, 50, 53, 58, 60, 61, 62, 64, 67, 71, 75, 76, 78, 80, 82, 82, 83, 86, 90, 92, 94, 95, 98, 99, 100, 100, 104, 112, 114, 115, 119, 122, 122, 124, 124, 148, 149, 152, 156, 157, 159, 173, 174], "q = (0, 1/2, 1/2)": [17, 17, 23, 23, 24, 24, 34, 34, 39, 39, 40, 40, 54, 54, 57, 57, 61, 61, 68, 68, 73, 73, 74, 74, 83, 83, 83, 83, 89, 89, 94, 94, 95, 95, 98, 98, 99, 99, 114, 114, 119, 119, 122, 122, 124, 124, 149, 149, 154, 154, 158, 158, 174, 174], "q = (0, 0, 1/2)": [18, 18, 19, 19, 28, 28, 35, 35, 39, 39, 41, 41, 54, 54, 58, 58, 62, 62, 69, 69, 71, 71, 76, 76, 76, 76, 82, 82, 86, 86, 93, 93, 97, 97, 100, 100, 105, 105, 114, 114, 119, 119, 120, 120, 124, 124, 149, 149, 158, 158, 160, 160, 170, 170], "q = (1/2, 0, 1/2)": [19, 19, 26, 26, 27, 27, 32, 32, 39, 39, 42, 42, 52, 52, 58, 58, 62, 62, 69, 69, 71, 71, 75, 75, 81, 81, 84, 84, 87, 87, 92, 92, 96, 96, 100, 100, 103, 103, 115, 115, 116, 116, 122, 122, 123, 123, 148, 148, 155, 155, 164, 164, 169, 169], "q = (0, 1/2, 0)": [20, 20, 25, 25, 27, 27, 33, 33, 36, 36, 39, 39, 53, 53, 57, 57, 61, 61, 67, 67, 75, 75, 77, 77, 80, 80, 82, 82, 89, 89, 93, 93, 95, 95, 98, 98, 100, 100, 114, 114, 120, 120, 122, 122, 124, 124, 149, 149, 154, 154, 164, 164, 170, 170], "q = (1/2, 1/2, 0)": [21, 21, 27, 27, 27, 27, 30, 30, 35, 35, 40, 40, 51, 51, 56, 56, 63, 63, 68, 68, 76, 76, 79, 79, 84, 84, 84, 84, 89, 89, 93, 93, 94, 94, 97, 97, 99, 99, 114, 114, 119, 119, 123, 123, 123, 123, 148, 148, 161, 161, 162, 162, 166, 166], "q = (1/2, 1/2, 1/2)": [22, 22, 24, 24, 29, 29, 30, 30, 38, 38, 40, 40, 50, 50, 54, 54, 63, 63, 67, 67, 74, 74, 80, 80, 85, 85, 85, 85, 89, 89, 94, 94, 94, 94, 97, 97, 99, 99, 115, 115, 119, 119, 120, 120, 128, 128, 148, 148, 160, 160, 162, 162, 165, 165]}, "dispersion_cm-1": {"(ζ, 0, 0)": {"ζ = 0": [0, 0, 0, 27, 30, 33, 35, 35, 38, 40, 41, 44, 53, 55, 58, 60, 63, 64, 65, 66, 69, 72, 76, 76, 77, 79, 81, 83, 84, 90, 91, 95, 97, 97, 98, 101, 103, 103, 114, 114, 119, 120, 120, 121, 121, 129, 147, 151, 158, 159, 160, 162, 163, 169], "ζ = 1/4*": [11, 16, 22, 22, 27, 31, 33, 37, 38, 39, 41, 43, 51, 54, 57, 58, 62, 63, 65, 70, 71, 74, 75, 77, 78, 81, 82, 83, 86, 88, 90, 93, 96, 99, 100, 101, 102, 103, 113, 115, 117, 120, 121, 121, 122, 126, 148, 150, 156, 158, 160, 160, 168, 171], "ζ = 1/2": [13, 16, 21, 22, 29, 32, 32, 36, 38, 41, 42, 42, 50, 53, 58, 60, 61, 62, 64, 67, 71, 75, 76, 78, 80, 82, 82, 83, 86, 90, 92, 94, 95, 98, 99, 100, 100, 104, 112, 114, 115, 119, 122, 122, 124, 124, 148, 149, 152, 156, 157, 159, 173, 174]}, "(0, ζ, 0)": {"ζ = 0": [0, 0, 0, 27, 30, 33, 35, 35, 38, 40, 41, 44, 53, 55, 58, 60, 63, 64, 65, 66, 69, 72, 75, 76, 77, 78, 81, 84, 84, 89, 91, 95, 96, 97, 98, 101, 102, 103, 114, 114, 119, 120, 120, 121, 121, 129, 147, 151, 157, 159, 159, 163, 164, 170], "ζ = 1/4*": [10, 14, 18, 26, 27, 33, 34, 35, 37, 37, 39, 41, 54, 56, 57, 58, 60, 60, 66, 70, 70, 74, 76, 77, 79, 79, 82, 83, 86, 89, 92, 94, 96, 96, 98, 100, 100, 102, 114, 114, 120, 120, 121, 121, 122, 126, 148, 150, 156, 157, 163, 163, 164, 171], "ζ = 1/2": [20, 20, 25, 25, 27, 27, 33, 33, 36, 36, 39, 39, 53, 53, 57, 57, 61, 61, 67, 67, 75, 75, 77, 77, 80, 80, 82, 82, 89, 89, 93, 93, 95, 95, 98, 98, 100, 100, 114, 114, 120, 120, 122, 122, 124, 124, 149, 149, 154, 154, 164, 164, 170, 170]}, "(0, 0, ζ)": {"ζ = 0": [0, 0, 0, 27, 30, 33, 35, 35, 38, 40, 41, 44, 53, 55, 58, 60, 63, 64, 65, 66, 69, 72, 75, 76, 76, 80, 81, 83, 84, 90, 91, 95, 95, 97, 98, 101, 103, 107, 114, 114, 119, 119, 120, 120, 121, 129, 147, 151, 157, 158, 159, 160, 163, 173], "ζ = 1/4*": [10, 10, 15, 24, 26, 34, 34, 36, 37, 39, 41, 43, 53, 55, 58, 59, 62, 63, 67, 69, 69, 72, 75, 76, 77, 79, 81, 83, 84, 89, 91, 94, 96, 97, 99, 101, 104, 106, 114, 114, 119, 119, 120, 120, 121, 127, 148, 150, 157, 158, 160, 160, 166, 172], "ζ = 1/2": [18, 18, 19, 19, 28, 28, 35, 35, 39, 39, 41, 41, 54, 54, 58, 58, 62, 62, 69, 69, 71, 71, 76, 76, 76, 76, 82, 82, 86, 86, 93, 93, 97, 97, 100, 100, 105, 105, 114, 114, 119, 119, 120, 120, 124, 124, 149, 149, 158, 158, 160, 160, 170, 170]}}, "density_of_states": {"bin_width_cm-1": 10, "percent_of_modes": [0, 3, 7, 10, 3, 8, 7, 9, 10, 12, 3, 7, 7, 0, 4, 5, 5, 2]}, "mean_frequency_cm-1": 86, "mean_frequency_by_element_cm-1": {"K": 90, "Re": 113, "I": 80}, "debye_temperature_of_the_mean_frequency_K": 165, "widest_gap_cm-1": 18, "branch_groups": [{"branches": 46, "range_cm-1": [0, 129], "kinetic_energy_percent": {"I": 68, "K": 26}}, {"branches": 8, "range_cm-1": [147, 174], "kinetic_energy_percent": {"I": 58, "Re": 40}}], "zero_point_energy_meV_per_atom": 16.0, "vibrational_free_energy_meV_per_atom": {"50 K": 13, "100 K": 3, "200 K": -32, "298 K": -79, "600 K": -269, "1000 K": -580}, "vibrational_entropy_J_per_K_mol_atoms": {"50 K": 12.3, "100 K": 25.3, "200 K": 41.3, "298 K": 51.0, "600 K": 68.3, "1000 K": 81.0}, "isochoric_heat_capacity_J_per_K_mol_atoms": {"50 K": 15.4, "100 K": 21.5, "200 K": 24.0, "298 K": 24.5, "600 K": 24.8, "1000 K": 24.9}, "isochoric_specific_heat_at_298_K_J_per_g_K": 0.215, "mean_on_site_force_constant_N_per_m": {"K": 20, "Re": 177, "I": 62}, "rms_displacement_along_one_axis_at_298_K_Å": {"K": 0.216, "Re": 0.148, "I": 0.178}, "rms_displacement_along_one_axis_at_0_K_Å": {"K": 0.075, "Re": 0.038, "I": 0.049}, "rms_displacement_by_axis_at_298_K_Å": {"K": {"a": 0.226, "b": 0.217, "c": 0.213}, "Re": {"a": 0.148, "b": 0.15, "c": 0.145}, "I": {"a": 0.179, "b": 0.181, "c": 0.176}}}, "ground_state": {"method": "r²SCAN+rVV10", "program": "dft", "energy_above_hull_meV_per_atom": 0, "magnetic_order": "antiferromagnetic"}, "notes_on_the_results": {"notes": ["The zone's boundary is listed only where a wave doubles the cell. The softest mode there has 74% of its kinetic energy on I and 19% on Re.", "The forces are those of its calculated antiferromagnetic order at 0 K.", "The remaining notes are on the crystal's structure and ground state.", "The crystal's relaxation began in space group Pc with 18 atoms in the primitive cell, and ended within 0.03 Å of the higher symmetry of space group P2_1/c.", "The ground state's band edges weren't searched for again with spin–orbit coupling, so its gap with that may be too wide."]}, "run_times": {"this_property": ["r²SCAN+rVV10 single point, 132 runs (spin-polarised): from 26 s (18 atoms, 32 k-points) to 4.2 min (36 atoms, 16 k-points) on 16 vCPUs, summing to 3.5 h.", "PBEsol+U single point (18 atoms, 18 k-points, spin-polarised): 48 s on 4 vCPUs (Intel Xeon).", "PBEsol+U relaxation, 2 runs (18 atoms, spin-polarised): 48 s (18 k-points, 6 steps) and 71 s (60 k-points, 2 steps) on 16 vCPUs (Intel Xeon).", "PBEsol+U single point with band energies, 2 runs (18 atoms, 60 k-points, spin-polarised): 44 s (bands at 22 k-points) and 92 s (bands at 62 k-points) on 16 vCPUs (Intel Xeon).", "PBEsol+U DFPT permittivity and Born charges with their ground state (18 atoms, 24 k-points, further k-points of its own for the field's response, spin-polarised): 5.7 min on 16 vCPUs (Intel Xeon).", "phonopy, phonon spectrum and thermal properties from given force constants (18 atoms): 4 s on 4 vCPUs (AMD EPYC).", "phonopy, phonon density of states from given force constants (18 atoms): 3 s on 4 vCPUs (AMD EPYC).", "phonopy, phonon dispersion from given force constants (18 atoms): 1 s on 4 vCPUs (AMD EPYC).", "Together these used 59 vCPU-hours."]}}